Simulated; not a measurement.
{"series": "Ions by the loss of H from MCpH(CO)2, in the gas", "what_changes": "the central atom, M", "about": "These values are gathered from the members' own records, and the series may have further members that aren't given here. A pair of members is compared in the methods that have both. The methods disagree on it if two put it in opposite orders, each by more than any stated margin, and it's otherwise too close to tell if one is within that margin. Signs are counted likewise. A percentage is null where the mean size is within the margin. Agreement between methods doesn't show that they're right.", "quantities": [{"quantity": "the threshold at 0 K of dissociative attachment, with the electron on what is lost, in eV", "methods_and_checks": ["A threshold is the least energy that an electron has to bring for the parts at rest, with no barrier or resonance calculated, and a negative one means that the step gives out energy. Single points in PySCF, in a triple-zeta basis with diffuse functions (quadruple zeta for CCSD(T)), on ωB97X-D3(BJ) structures, with a shared spin–orbit shift and, unless the value is vertical, zero-point energy. A member may never have been made. Each ion has the lowest form that any start reached. Other isomers weren't searched for, and may lie lower. Thresholds of attachment aren't checked against measurements."], "members": [{"member": "e⁻ + MoCpH(CO)2 → MoCp(CO)2 + H⁻", "note": "The triplet of MoCpH(CO)2 lies too close to its singlet to be sure of its spin.", "ωB97M-V": 1.96, "PBE0-D3(BJ)": 2.04, "r²SCAN-D4": 1.99, "B2GP-PLYP-D3(BJ)": 2.15}, {"member": "e⁻ + FeCpH(CO)2 → FeCp(CO)2 + H⁻", "note": "In the reference determinant of B2GP-PLYP-D3(BJ), FeCp(CO)2 is a mixture of spins (⟨S²⟩ is 1.00, against 0.75 for a pure doublet), which makes B2GP-PLYP-D3(BJ) less sure.", "ωB97M-V": 1.84, "PBE0-D3(BJ)": 1.89, "r²SCAN-D4": 2.01, "B2GP-PLYP-D3(BJ)": 2.54}, {"member": "e⁻ + RuCpH(CO)2 → RuCp(CO)2 + H⁻", "ωB97M-V": 2.41, "PBE0-D3(BJ)": 2.48, "r²SCAN-D4": 2.44, "B2GP-PLYP-D3(BJ)": 2.68}], "agreement": {"margin": 0.05, "all methods": {"on_each_member's_sign": {"agree": 3, "disagree": 0}, "on_each_pair's_order": {"agree": 2, "disagree": 1}}, "PBE0-D3(BJ) against ωB97M-V": {"on_each_member's_sign": {"agree": 3, "disagree": 0}, "on_each_pair's_order": {"agree": 3, "disagree": 0}, "mean_difference": 0.0667, "mean_absolute_difference_as_percent_of_the_mean_size": 3.2, "mean_absolute_difference_in_changes_between_members_as_percent_of_their_mean_size": 5.3}, "r²SCAN-D4 against ωB97M-V": {"on_each_member's_sign": {"agree": 3, "disagree": 0}, "on_each_pair's_order": {"agree": 2, "disagree": 0, "too_close_to_tell": 1}, "mean_difference": 0.0767, "mean_absolute_difference_as_percent_of_the_mean_size": 3.7, "mean_absolute_difference_in_changes_between_members_as_percent_of_their_mean_size": 24.6}, "B2GP-PLYP-D3(BJ) against ωB97M-V": {"on_each_member's_sign": {"agree": 3, "disagree": 0}, "on_each_pair's_order": {"agree": 2, "disagree": 1}, "mean_difference": 0.387, "mean_absolute_difference_as_percent_of_the_mean_size": 18.7, "mean_absolute_difference_in_changes_between_members_as_percent_of_their_mean_size": 89.5}}}, {"quantity": "the threshold at 0 K of dissociative ionisation, in eV", "methods_and_checks": ["A threshold is the least energy that an electron has to bring for the parts at rest, with no barrier or resonance calculated, and a negative one means that the step gives out energy. Single points in PySCF, in a triple-zeta basis with diffuse functions (quadruple zeta for CCSD(T)), on ωB97X-D3(BJ) structures, with a shared spin–orbit shift and, unless the value is vertical, zero-point energy. A member may never have been made. Each ion has the lowest form that any start reached. Other isomers weren't searched for, and may lie lower. The check that follows covers only the members that are marked as within it. On 16 measured thresholds of dissociative ionisation (of halomethanes, three hydrides and three carbonyls), ωB97M-V is off by a mean of 0.25 eV (2.1%), which passes the limit of 3% that was set beforehand, as do its trends."], "members": [{"member": "e⁻ + MoCpH(CO)2 → MoCp(CO)2⁺ + H + 2 e⁻", "note": "The triplet of MoCpH(CO)2 lies too close to its singlet to be sure of its spin. The singlet of MoCp(CO)2⁺ lies too close to its triplet to be sure of its spin.", "ωB97M-V": 9.5, "PBE0-D3(BJ)": 9.54, "r²SCAN-D4": 9.69, "B2GP-PLYP-D3(BJ)": 9.7}, {"member": "e⁻ + FeCpH(CO)2 → FeCp(CO)2⁺ + H + 2 e⁻", "ωB97M-V": 9.43, "PBE0-D3(BJ)": 9.47, "r²SCAN-D4": 10.09, "B2GP-PLYP-D3(BJ)": 10.56}, {"member": "e⁻ + RuCpH(CO)2 → RuCp(CO)2⁺ + H + 2 e⁻", "ωB97M-V": 9.94, "PBE0-D3(BJ)": 10.0, "r²SCAN-D4": 10.18, "B2GP-PLYP-D3(BJ)": 10.08}], "agreement": {"margin": 0.05, "all methods": {"on_each_member's_sign": {"agree": 3, "disagree": 0}, "on_each_pair's_order": {"agree": 1, "disagree": 2}}, "PBE0-D3(BJ) against ωB97M-V": {"on_each_member's_sign": {"agree": 3, "disagree": 0}, "on_each_pair's_order": {"agree": 3, "disagree": 0}, "mean_difference": 0.0467, "mean_absolute_difference_as_percent_of_the_mean_size": 0.5, "mean_absolute_difference_in_changes_between_members_as_percent_of_their_mean_size": 3.9}, "r²SCAN-D4 against ωB97M-V": {"on_each_member's_sign": {"agree": 3, "disagree": 0}, "on_each_pair's_order": {"agree": 2, "disagree": 1}, "mean_difference": 0.363, "mean_absolute_difference_as_percent_of_the_mean_size": 3.8, "mean_absolute_difference_in_changes_between_members_as_percent_of_their_mean_size": 92.2}, "B2GP-PLYP-D3(BJ) against ωB97M-V": {"on_each_member's_sign": {"agree": 3, "disagree": 0}, "on_each_pair's_order": {"agree": 1, "disagree": 2}, "mean_difference": 0.49, "mean_absolute_difference_as_percent_of_the_mean_size": 5.1, "mean_absolute_difference_in_changes_between_members_as_percent_of_their_mean_size": 194.1}}}, {"quantity": "the threshold at 0 K of dissociative attachment, with the electron on what remains, in eV", "methods_and_checks": ["A threshold is the least energy that an electron has to bring for the parts at rest, with no barrier or resonance calculated, and a negative one means that the step gives out energy. Single points in PySCF, in a triple-zeta basis with diffuse functions (quadruple zeta for CCSD(T)), on ωB97X-D3(BJ) structures, with a shared spin–orbit shift and, unless the value is vertical, zero-point energy. A member may never have been made. Each ion has the lowest form that any start reached. Other isomers weren't searched for, and may lie lower. Thresholds of attachment aren't checked against measurements."], "members": [{"member": "e⁻ + MoCpH(CO)2 → MoCp(CO)2⁻ + H", "note": "The triplet of MoCpH(CO)2 lies too close to its singlet to be sure of its spin. ", "ωB97M-V": 1.27, "PBE0-D3(BJ)": 1.04, "r²SCAN-D4": 1.03, "B2GP-PLYP-D3(BJ)": 0.8}, {"member": "e⁻ + FeCpH(CO)2 → FeCp(CO)2⁻ + H", "note": "The double hybrid lies 0.97 eV outside the other functionals' range for this value. Either side may be wrong, as where one determinant describes a species badly.", "ωB97M-V": 1.58, "PBE0-D3(BJ)": 1.35, "r²SCAN-D4": 1.29, "B2GP-PLYP-D3(BJ)": 0.32}, {"member": "e⁻ + RuCpH(CO)2 → RuCp(CO)2⁻ + H", "ωB97M-V": 1.44, "PBE0-D3(BJ)": 1.29, "r²SCAN-D4": 1.26, "B2GP-PLYP-D3(BJ)": 1.03}], "agreement": {"margin": 0.05, "all methods": {"on_each_member's_sign": {"agree": 3, "disagree": 0}, "on_each_pair's_order": {"agree": 1, "disagree": 2}}, "PBE0-D3(BJ) against ωB97M-V": {"on_each_member's_sign": {"agree": 3, "disagree": 0}, "on_each_pair's_order": {"agree": 3, "disagree": 0}, "mean_difference": -0.203, "mean_absolute_difference_as_percent_of_the_mean_size": 14.2, "mean_absolute_difference_in_changes_between_members_as_percent_of_their_mean_size": 25.8}, "r²SCAN-D4 against ωB97M-V": {"on_each_member's_sign": {"agree": 3, "disagree": 0}, "on_each_pair's_order": {"agree": 2, "disagree": 0, "too_close_to_tell": 1}, "mean_difference": -0.237, "mean_absolute_difference_as_percent_of_the_mean_size": 16.6, "mean_absolute_difference_in_changes_between_members_as_percent_of_their_mean_size": 35.5}, "B2GP-PLYP-D3(BJ) against ωB97M-V": {"on_each_member's_sign": {"agree": 3, "disagree": 0}, "on_each_pair's_order": {"agree": 1, "disagree": 2}, "mean_difference": -0.713, "mean_absolute_difference_as_percent_of_the_mean_size": 49.9, "mean_absolute_difference_in_changes_between_members_as_percent_of_their_mean_size": 274.2}}}]}